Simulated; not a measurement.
{"formula": "Mn2PaO6", "space_group": "I4/mmm", "property": "electric field gradients and quadrupole couplings", "method": {"name": "r²SCAN+U (U = 1.7 eV on Mn)", "program": "dft", "known_error": "In our tests on 74 crystals, none a known magnet or with a U, 83 quadrupole couplings lay typically 10% from the measured ones, but small ones can be far off, and in four salts with nearly degenerate d orbitals Fe's Mössbauer splittings were mostly 1.6 to 3 times too large."}, "notes": ["The gradients are for atoms at rest. Vzz is the tensor's principal value of largest size. A coupling is the size of eQVzz/h, for the isotope's tabulated quadrupole moment Q (Stone, IAEA, INDC(NDS)-0833, 2021). A site's number counts its element's sites in the structure's order.", "Spin–orbit coupling is left out, which can move the gradients at and beside Pa. In our tests it moved some heavy elements' by next to nothing, and Bi's in Bi₂Se₃ by over half.", "The gradients are those of the magnetic state, whose order, uneven filling of the orbitals or slight distortion can give a site a gradient or an asymmetry that the structure's symmetry forbids. Where it makes a site's atoms differ, the largest is given. An NQR line leaves out the hyperfine field of that order, which would split it.", "The remaining notes are on the crystal's structure and ground state.", "Few compounds of Pa have been made, so a missing competing phase is likelier than usual.", "r²SCAN+U can choose the wrong magnetic order, or give one to a crystal that really has none."], "caution": "Some of these results are doubtful; see the notes after them.", "structure": {"cell": {"a": 3.974, "c": 12.202}, "sites": [["Mn", "4d", 0, 0.5, 0.25], ["Pa", "2a", 0, 0, 0], ["O", "4e", 0, 0, 0.2418], ["O", "8g", 0, 0.5, 0.0983]], "relaxed_in": "r²SCAN+U (U = 1.7 eV on Mn)", "starting_structure": "a calculated one from the Alexandria database"}, "values": {"sites": {"Mn": {"Vzz_1e21_V_per_m2": -6.97, "asymmetry": 0.0, "Vzz_axis": "along c (towards a neighbouring O)", "isotope": "55Mn", "quadrupole_coupling_size_MHz": 55.6, "highest_NQR_line_MHz": 16.7}, "Pa": {"Vzz_1e21_V_per_m2": null}, "O1": {"Vzz_1e21_V_per_m2": -12.5, "asymmetry": 0.0, "isotope": "17O", "quadrupole_coupling_size_MHz": 7.76, "highest_NQR_line_MHz": 2.33}, "O2": {"Vzz_1e21_V_per_m2": 5.4, "asymmetry": 0.91, "isotope": "17O", "quadrupole_coupling_size_MHz": 3.34, "highest_NQR_line_MHz": 0.897}}}, "ground_state": {"method": "r²SCAN+U", "program": "dft", "energy_above_hull_meV_per_atom": 107, "magnetic_order": "antiferromagnetic"}, "notes_on_the_results": {"notes": ["In 10²¹ V/m², Vzz comes out as +34.9 (asymmetry 0.00) at Pa. That isn't given as a value, since the f shell may be partly filled, and this calculation can't be relied on for which of its orbitals are filled.", "By Löwdin's projections, Mn's d orbitals hold 5.04 electrons, and dxy + dx²−y² − (dxz + dyz)/2 − dz² is +0.05, with z along the axis of Vzz. These counts move charge from anions to cations, so they compare only between sites with like neighbours, and to about 0.03 electron. A positive imbalance makes Vzz more positive, but uneven p orbitals, which aren't counted, often outweigh it.", "At O1 and O2, a coarser mesh of k-points may change the gradient by up to a quarter, or by 0.04 × 10²¹ V/m² where it is small.", "Where the asymmetry is near 1, Vzz's sign and axis say little.", "The remaining notes are on the crystal's structure and ground state.", "The Mn ions lie on a symmetry axis and, by a rough count from the net moment, may have their d level partly filled, and no run started from a Jahn–Teller distortion that alternates from ion to ion. So r²SCAN+U could have missed a gap that needs such a distortion, or an order of the orbitals or charges.", "The electrons with a U may settle in several states, and this is the lowest that a search found in this cell.", "The crystal comes out as a metal with its U, which suits insulators: a U favours moments, and an order of charges or orbitals that would open a gap can be missed."]}, "run_times": {"this_property": ["r²SCAN+U single point with electric field gradients, 2 runs (9 atoms, spin-polarised): 29 s (1,944 k-points) and 79 s (3,969 k-points) on 16 vCPUs (Intel Xeon).", "r²SCAN+U single point (9 atoms, 972 k-points, spin-polarised): 2.0 min on 4 vCPUs (Intel Xeon).", "Together these used 37 vCPU-minutes."]}}